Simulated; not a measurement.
{"formula": "Dy2S3", "space_group": "Pnma", "property": "relaxed structure and ground state", "method": {"name": "r²SCAN", "program": "VASP 6.6.1", "in_general": "The crystal is relaxed with density functional theory in VASP, a plane-wave PAW code, using r²SCAN, a meta-GGA functional, with spin. DFT starts from a learned potential's guess (PET-MAD or PET-OMat) where that lies near the starting structure, and from the starting structure too where the guess goes far. A few collinear magnetic orders are tried wherever a moment survives, and the relaxation keeps the starting symmetry unless such an order lowers it. All this is at 0 K, for perfectly ordered crystals, without zero-point energy, spin–orbit coupling, a Hubbard U or long-range dispersion forces. VASP gives the energies, forces and stresses, and our own optimiser moves the atoms and the cell, with the stress corrected for the finite cutoff.", "caveats": ["Holding 4f in the core leaves false steps in formation energy. Beyond La's own error against measurement, our sesquioxides in plain r²SCAN are bound too weakly by 0.4 eV for each Pr, 0.2 for Nd and 0.1 for Sm, Gd or Lu, and too strongly by 0.1 for Tb to Er and 0.25 for Tm.", "The steps are smaller in halides and alloys. The energy above competing phases mostly cancels these steps. A frozen 4f shell overstates the lanthanides' contraction. In our r²SCAN tests against measured cells, insulators' volumes were typically 2% too large with Pr or Nd and 1 to 2% too small with Dy to Tm, against 0.5% too large with Y, La or Lu.", "Our PAW files hold the 4f electrons of Dy in the core, as those of a trivalent ion, so its 4f moments and levels are left out unless a method treats that shell by name."]}, "notes": ["Dy is calculated as trivalent, with its 4f electrons held in the core, so their moment and levels are left out.", "Holding 4f in the core leaves false steps in formation energy. Beyond La's own error against measurement, our sesquioxides in plain r²SCAN are bound too weakly by 0.4 eV for each Pr, 0.2 for Nd and 0.1 for Sm, Gd or Lu, and too strongly by 0.1 for Tb to Er and 0.25 for Tm. The steps are smaller in halides and alloys. The energy above competing phases mostly cancels these steps. A frozen 4f shell overstates the lanthanides' contraction. In our r²SCAN tests against measured cells, insulators' volumes were typically 2% too large with Pr or Nd and 1 to 2% too small with Dy to Tm, against 0.5% too large with Y, La or Lu."], "structure": {"cell": {"a": 7.307, "b": 3.875, "c": 15.17}, "sites": [["Dy", "4c", 0.1399, 0.25, 0.2048], ["Dy", "4c", 0.2663, 0.25, 0.9574], ["S", "4c", 0.011, 0.25, 0.3928], ["S", "4c", 0.152, 0.25, 0.7815], ["S", "4c", 0.377, 0.25, 0.5679]], "relaxed_in": "r²SCAN", "starting_structure": "a measured one from the Crystallography Open Database", "before_relaxation": {"space_group": "Pnma", "cell": {"a": 7.284, "b": 3.881, "c": 15.143}, "sites": [["Dy", "4c", 0.1406, 0.25, 0.2043], ["Dy", "4c", 0.2669, 0.25, 0.9571], ["S", "4c", 0.0093, 0.25, 0.3921], ["S", "4c", 0.1499, 0.25, 0.7816], ["S", "4c", 0.3754, 0.25, 0.567]]}}, "values": {"volume_Å3_per_atom": 21.48, "density_g_per_cm3": 6.51, "band_gap_eV": 1.06, "least_direct_gap_eV": 1.1, "magnetic_order_without_4f_moments": "none"}, "measured": ["Measured at an unlisted temperature: a = 7.284 Å, b = 3.881 Å and c = 15.143 Å (Meetsma et al., Acta Crystallographica C, 1991; COD 2000171). The relaxed volume is 0.3% larger. In the measured cell, the relaxed fractional coordinates put every atom within 0.02 Å of its measured place."], "notes_on_the_results": {"notes": ["Relaxed Dy₂S₃: space group Pnma, 20 atoms in the primitive cell, 21.48 Å³ per atom, 6.51 g/cm³", "Neighbours: Dy1 has 8 S at 2.72 to 3.09 Å. Dy2 has 7 S at 2.71 to 2.89 Å. S1 has 5 Dy at 2.71 to 3.09 Å. S2 has 5 Dy (2 at 2.72, 1 at 2.80 and 2 at 2.89 Å). S3 has 5 Dy (2 at 2.77, 2 at 2.84 and 1 at 2.87 Å). The shortest Dy–Dy distance is 3.86 Å.", "Formation energy: −2.397 eV per atom, from hcp Dy (space group P6_3/mmc) and orthorhombic S₈ (space group Fddd).", "Magnetism: no moments survive from a start with parallel spins. Dy's 4f moment is left out, since its 4f electrons are held in the core.", "Band gap (r²SCAN): 1.06 eV, indirect, from a point near k = (0.4, 0, 0) to Γ. The least direct gap is 1.10 eV, at Γ. Here k is in the reciprocal axes of the conventional cell."]}, "run_times": {"this_calculation": ["The learned potential PET-OMat, first guess at the structure, which DFT may not use (20 atoms): 9 s on 4 vCPUs (Intel Xeon).", "VASP, r²SCAN single point (20 atoms, 12 k-points, spin-polarised, light settings): 4.7 min on 4 vCPUs (AMD EPYC).", "VASP, r²SCAN single point (20 atoms, 60 k-points): 86 s on 16 vCPUs (AMD EPYC).", "The learned potential PET-OMat, finite-difference Hessian to precondition DFT's relaxation (20 atoms): 14 s on 4 vCPUs (AMD EPYC).", "VASP, r²SCAN relaxation (20 atoms, 12 k-points, 3 steps): 1.8 min on 16 vCPUs (AMD EPYC).", "VASP, r²SCAN single point with band energies (20 atoms, 24 k-points, bands at 87 k-points): 4.2 min on 16 vCPUs (AMD EPYC).", "Together these used 2.3 vCPU-hours."]}}